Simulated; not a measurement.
{"formula": "Nb6VMo5", "space_group": "Immm", "property": "relaxed structure and formation energy", "method": {"name": "r²SCAN", "program": "dft", "known_error": "On magnetic metals in our tests, it missed measured formation enthalpies by 0.08 eV per atom and volumes by 2% on average. Its competing phases and elements may have used any of our builds. Put on one zero, their energies agreed within 0.13 meV per atom in nine of ten, but about one magnetic run in fifty ended in another state."}, "notes": ["A learned potential took the relaxation's first steps, and DFT finished it. No distortion of lower symmetry was looked for, except any that an order of spins or orbitals brings, so the crystal may be unstable against one.", "The hull is built from a list of measured and predicted phases of these elements, in the same method. Most of those were relaxed by a learned potential and then loosely by DFT, which in a few left the potential's cell as it was.", "In our tests the cohesive energies of 22 transition metals missed by 0.4 eV per atom on average, and a compound carries its elements' errors in proportion.", "The states at the Fermi level are averaged over about 0.1 eV.", "A label such as Nb1 counts that element's sites, in the structure's order.", "The formation energy is relative to bcc Nb, bcc V and bcc Mo.", "Our list of phases has no other structure of this formula, so none was compared.", "r²SCAN can give a metal moments that are too large, or that the real one lacks, and can choose the wrong order."], "caution": "Some of these results are doubtful; see the notes after them.", "structure": {"cell": {"a": 4.545, "b": 6.422, "c": 13.662}, "sites": [["Nb", "4g", 0, 0.2516, 0], ["Nb", "8l", 0, 0.2492, 0.3325], ["V", "2b", 0, 0.5, 0.5], ["Mo", "2c", 0.5, 0.5, 0], ["Mo", "4i", 0, 0, 0.164], ["Mo", "4j", 0.5, 0, 0.3329]], "relaxed_in": "r²SCAN", "before_relaxation": {"source": "a calculated one from the Alexandria database", "space_group": "Immm", "cell": {"a": 4.579, "b": 6.45, "c": 13.638}, "sites": [["Nb", "4g", 0, 0.2498, 0], ["Nb", "8l", 0, 0.2501, 0.3336], ["V", "2b", 0, 0.5, 0.5], ["Mo", "2c", 0.5, 0.5, 0], ["Mo", "4i", 0, 0, 0.1648], ["Mo", "4j", 0.5, 0, 0.3332]]}}, "values": {"formation_energy_eV_per_atom": -0.107, "energy_above_hull_meV_per_atom": 15, "cohesive_energy_eV_per_atom": 6.06, "band_gap_eV": 0.0, "states_at_fermi_level_per_eV_per_atom": 0.64, "unenhanced_sommerfeld_coefficient_mJ_per_K2_per_mol_of_atoms": 1.5, "density_g_per_cm3": 9.06, "volume_Å3_per_atom": 16.62, "magnetic_order": "antiferromagnetic", "kind_of_order_is_decided_in_this_method": true, "net_moment_μB_per_formula_unit": 0.0, "dimensions_of_bonding": 3, "is_polar": false, "nearest_neighbours_Å": {"Nb–Mo": 2.76, "Nb–V": 2.79}, "neighbours": {"Nb1": "6 Mo (2 at 2.76, 2 at 2.78 and 2 at 2.79 Å), 2 V at 2.79 Å and 6 Nb (1 at 3.19, 4 at 3.22 and 1 at 3.23 Å)", "Nb2": "7 Mo (3 at 2.78, 3 at 2.79 and 1 at 2.80 Å), 1 V at 2.80 Å and 6 Nb (3 at 3.20 and 3 at 3.22 Å)", "V": "8 Nb (4 at 2.79 and 4 at 2.80 Å) and 6 Mo (4 at 3.19 and 2 at 3.21 Å)", "Mo1": "8 Nb (4 at 2.78 and 4 at 2.79 Å), 2 V at 3.21 Å and 4 Mo at 3.22 Å", "Mo2": "8 Nb (2 at 2.76, 4 at 2.79 and 2 at 2.80 Å), 2 V at 3.19 Å and 4 Mo (2 at 3.21 and 2 at 3.24 Å)", "Mo3": "8 Nb (6 at 2.78 and 2 at 2.79 Å) and 6 Mo (2 at 3.21, 2 at 3.22 and 2 at 3.24 Å)"}, "lowest_mixture_of_other_formulas": [{"formula": "Nb5Mo4", "space_group": "P-3m1", "share_of_atoms": 0.5, "formation_energy_eV_per_atom": -0.125, "structure_is_by_analogy": true}, {"formula": "NbMo", "space_group": "Pm-3m", "share_of_atoms": 0.333, "formation_energy_eV_per_atom": -0.13, "structure_is_from": "OQMD"}, {"formula": "Nb2V3Mo", "space_group": "R-3m", "share_of_atoms": 0.167, "formation_energy_eV_per_atom": -0.1, "structure_is_from": "Alexandria"}], "energy_above_that_mixture_meV_per_atom": 15}, "notes_on_the_results": {"notes": ["The relaxed crystal is itself among the listed phases, one from Alexandria.", "In its magnetic order, a distortion strains the crystal by up to 0.3%, which is averaged out in the structure that is given."]}, "run_times": {"relaxation_and_ground_state": ["The learned potential PET-OMat, first guess at the structure, which DFT may not use (12 atoms): 9 s on 4 vCPUs (AMD EPYC).", "r²SCAN single point, 3 runs (12 atoms): from 13 s (160 k-points, light settings) to 21 s (160 k-points, spin-polarised, light settings) on 4 vCPUs (AMD EPYC), summing to 53 s.", "r²SCAN single point, 10 runs (spin-polarised): from 11 s (12 atoms, 240 k-points, light settings) to 70 s (24 atoms, 288 k-points) on 16 vCPUs (AMD EPYC), summing to 4.0 min.", "r²SCAN relaxation, 4 runs (spin-polarised): from 20 s (12 atoms, 192 k-points, 5 steps) to 1.8 min (24 atoms, 288 k-points, 4 steps) on 16 vCPUs (AMD EPYC), summing to 3.6 min.", "r²SCAN relaxation (24 atoms, 120 k-points, spin-polarised, 7 steps): 11 min on 32 vCPUs (AMD EPYC).", "r²SCAN single point, 2 runs (24 atoms, 288 k-points, spin-polarised): 4.5 to 4.9 min each on 32 vCPUs (AMD EPYC).", "r²SCAN single point with band energies (24 atoms, 288 k-points, bands at 196 k-points, spin-polarised): 2.5 min on 16 vCPUs (AMD EPYC).", "Together these used 14 vCPU-hours."]}}